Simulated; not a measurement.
{"formula": "V13Mo3", "space_group": "Amm2", "property": "orbital make-up of the electronic states", "method": {"name": "r²SCAN, with Löwdin's projections of the states", "program": "our DFT code", "known_error": "In our tests on 61 crystals, our DFT code and VASP agreed within 0.05 eV on a centre and 1 point on a share nine times in ten, but another choice of orbitals often changes a share by 10 to 60% of itself, and typically moves a centre by 0.1 eV, or by 0.3 for an early metal's d and 0.7 for a metal's p."}, "notes": ["Our DFT code projects the states on free atoms' orbitals, made orthogonal by Löwdin's method, and our own script averages over energy, so counts and shares are approximate.", "A shell's centre is the mean energy of the middle 80% of its filled states, over all its element's atoms, and its marks are the means around their 10% and 90% points. Its count includes its share of the bonds, so a formally empty shell has one too.", "Energies are from the Fermi level, and states are counted down to −17 eV. A shell may have gaps between its marks, so its centre is a mean and needn't be a level. Weight in a distant band can pull a mark far out, and the centre too.", "Densities of states are of both spins, and are converged to about 5%, except beside narrow peaks and in dips. Those at the Fermi level are averaged over about 0.1 eV, so beside a steep edge they take in its tail.", "The rest of the states lies in shells that aren't named, such as most elements' outer s, or in no orbital, as between the atoms. Most metals' empty p shells aren't projected on, so their neighbours' counts and shares take in part of that weight."], "values": {"filled_shells": {"V 3d": {"electrons_per_atom": 4.0, "centre_eV": -1.38, "lower_mark_eV": -3.1, "upper_mark_eV": -0.2}, "Mo 4d": {"electrons_per_atom": 5.5, "centre_eV": -2.28, "lower_mark_eV": -3.7, "upper_mark_eV": -0.7}}, "states_at_the_fermi_level_per_eV_per_atom": 1.35, "mean_states_per_eV_per_atom_in_ranges_from_the_fermi_level": {"−1.5 to 0 eV": 1.64, "−0.3 to 0 eV": 1.64, "0 to 0.3 eV": 1.11, "0 to 1.5 eV": 0.67}, "shares_at_the_fermi_level_percent": {"V 3d": 79, "Mo 4d": 8, "the rest": 14}, "states_at_the_fermi_level_per_eV_per_atom_of_its_element": {"V 3d": 1.31, "Mo 4d": 0.54}}, "structure": {"cell": {"a": 6.033, "b": 8.268, "c": 8.766}, "sites": [["V", "2a", 0, 0, 0], ["V", "2a", 0, 0, 0.4896], ["V", "2b", 0.5, 0, 0.4907], ["V", "4c", 0.2487, 0, 0.2489], ["V", "4d", 0, 0.2518, 0.2455], ["V", "4e", 0.5, 0.2479, 0.7463], ["V", "8f", 0.2493, 0.2486, 0.9955], ["Mo", "2b", 0.5, 0, 0.0012], ["Mo", "4c", 0.2492, 0, 0.7428]], "relaxed_in": "r²SCAN", "starting_structure": "a calculated one from the Alexandria database"}, "ground_state": {"method": "r²SCAN", "program": "our DFT code", "energy_above_hull_meV_per_atom": 19, "magnetic_order": "none"}, "notes_on_the_results": {"notes": ["Within 1.5 eV of the Fermi level the density of states, per eV and atom and averaged over about 0.1 eV, is highest (1.76) at −0.35 eV. It stays above half of that from −1.88 to +0.28 eV, which reaches beyond those 1.5 eV. Within 1.5 eV of the Fermi level it is lowest (0.45) at +0.75 eV.", "The remaining notes are on the crystal's structure and ground state.", "Another structure of this formula, one built by analogy with a form of V₁₃Ga₃, in space group Amm2 too but with its atoms arranged differently, lies 10 meV per atom below the crystal."]}, "run_times": {"this_property": ["Our DFT code, r²SCAN single point with density of states (16 atoms, 6×6×6 k-mesh, 11×11×11 k-mesh for the density of states): 55 s on 16 vCPUs (AMD EPYC)."]}}